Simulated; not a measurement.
{"formula": "Cs3ScNp2Te6", "space_group": "C2/m", "property": "magnetic ground state among collinear orders", "method": {"name": "r²SCAN+rVV10", "program": "dft", "known_error": "On compounds of Ce, Yb and the actinides in our tests, it told rightly whether a magnet has a net moment or is an antiferromagnet in 29 of 41, and gave moments to 30 of 43 that have no magnetic order."}, "notes": ["The moments are spins alone, and a site's is that within a sphere whose radius is about 0.4 of its atom's shortest bond.", "A label such as Te1 counts that element's sites, in the structure's order.", "The values with spin–orbit coupling rest on a further run, with no atom moved and the spins started along c. All the others leave it out. A small change in an actinide's spin doesn't show that the coupling matters little.", "A partly filled 5f shell has several states in r²SCAN, and a calculation can end in one that is up to 0.1 eV per atom above the lowest, with another gap and another ranking of the magnetic orders.", "The moments on neptunium are the spins alone, without the orbital moment, which opposes the spin and is usually as large or larger. The real moments on neptunium, and their order, may be quite different, or they may vanish.", "With moments on an open 5f shell, the gap in r²SCAN+rVV10 was typically one to two thirds of HSE06's in our tests, both without spin–orbit coupling, which may narrow them.", "With spin–orbit coupling a gap in r²SCAN+rVV10 is usually too narrow, so it needn't be nearer the real one than the gap without."], "caution": "Some of these results are doubtful; see the notes after them.", "values": {"magnetic_order": "ferromagnetic", "kind_of_order_is_decided_in_this_method": false, "net_moment_μB_per_formula_unit": 8.0, "magnetisation_T": 0.2, "site_moments_μB": {"Sc": 0.03, "Np": 3.85, "Te1": -0.03, "Te2": -0.03}, "with_spin_orbit": {"sizes_of_spin_moments_μB": {"Np": 3.71}, "net_spin_moment_μB_per_formula_unit": 7.77}, "without_it_on_the_same_k_points": {"sizes_of_spin_moments_μB": {"Np": 3.85}, "net_spin_moment_μB_per_formula_unit": 8.0}, "list_of_orders": null}, "structure": {"cell": {"a": 7.828, "b": 13.594, "c": 9.226, "beta": 106.63}, "sites": [["Cs", "2a", 0, 0, 0], ["Cs", "4g", 0, 0.327, 0], ["Sc", "2d", 0, 0.5, 0.5], ["Np", "4h", 0, 0.1656, 0.5], ["Te", "4i", 0.2477, 0, 0.6929], ["Te", "8j", 0.221, 0.3421, 0.6895]], "relaxed_in": "r²SCAN+rVV10", "starting_structure": "a calculated one from the Alexandria database"}, "ground_state": {"method": "r²SCAN+rVV10", "program": "dft", "energy_above_hull_meV_per_atom": null}, "notes_on_the_results": {"notes": ["The magnetic order is undecided, since the states that were compared may fill their orbitals differently. The values are for the one that ends lowest.", "This is the lowest state found from ten collinear starts. With the two compared states relaxed and with the full k-points, the best other state lies 2.3 meV per Np higher. The gap depends on the magnetic order: on the k-points of the final runs in r²SCAN+rVV10, an order with opposed spins at +2.3 meV per Np has a gap about 0.3 eV wider than the given order's.", "The rougher runs and the final ones disagree by far more than their k-points explain, so they probably reached different fillings of the orbitals. So the differences from parallel spins in rougher runs aren't couplings of the spins, and the order is in doubt.", "A run with spin–orbit coupling can settle in several states, so it was started both afresh and from the saved density of a run without the coupling. The start from the density gives the values with the coupling, since it ended 176 meV per Np atom below the fresh start, which had a gap of 0.06 eV. These starts can't rule out a still lower state. Each run that read the density was on the DFT code, and its time includes a repeat of the run that saved it."]}}